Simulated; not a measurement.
{"formula": "CaAlSiO4F", "space_group": "C2/c", "property": "point defect", "of": {"defect": "La on Ca's site"}, "method": {"name": "HSE06 supercell at one k-point, with the atoms held where r²SCAN left them after a search in PBEsol, and corrected for its size", "program": "VASP 6.6.1, with our DFT code for the band gap and the permittivities, and pydefect 0.10.1 for the correction", "known_error": "Twenty donors' levels were 0.13 eV from measured ones on average, but the eight deeper than 0.1 eV were 0.3 off and the worst 1.2."}, "notes": ["Charges from +1 to −1 were calculated, in a supercell of 80 atoms whose images lie 9.8 Å apart. There, at one mean-value k-point, away from Γ, VASP relaxed ten defect structures with PBEsol, and then, with r²SCAN, the best at each charge that the defect held. A relaxation stops, often at its first step in the second functional, once it is predicted to gain under 4 meV more in the first or 8 meV in the second, and that gain is counted. One that runs out of steps may have up to 50 meV left. The size correction (after Kumagai and Oba) uses a static permittivity of 7.2 to 12.4 by axis.", "Only the nearest neighbours are listed, so longer bonds may be left out.", "The remaining notes are on the crystal's structure and ground state.", "The gap in r²SCAN is typically 20 to 30% too narrow, by our tests."], "caution": "Some of these results are doubtful; see the notes after them.", "structure": {"cell": {"a": 6.445, "b": 8.503, "c": 6.923, "beta": 114.81}, "sites": [["Ca", "4e", 0, 0.3356, 0.25], ["Al", "4a", 0, 0, 0], ["Si", "4e", 0, 0.6855, 0.25], ["O", "8f", 0.0981, 0.2054, 0.6113], ["O", "8f", 0.196, 0.4345, 0.9075], ["F", "4e", 0, 0.0676, 0.25]], "relaxed_in": "r²SCAN", "starting_structure": "a measured one from the Crystallography Open Database"}, "values": {"host_band_gap_eV": 7.27, "stable_charges": null, "transition_levels": [{"charges": "+1/0", "above_valence_band_eV": null, "below_conduction_band_eV": null}]}, "ground_state": {"method": "r²SCAN", "program": "our DFT code", "energy_above_hull_meV_per_atom": 0, "magnetic_order": "none"}, "notes_on_the_results": {"notes": ["VASP then ran HSE06 on two of the defect's structures and on the perfect cell, with the atoms held. Those are the states that were stable in r²SCAN or might become so, and the hybrid hasn't tested any other charge. The valence-band top is the perfect cell's highest level, moved by r²SCAN's step from its k-point to the true top, and the gap of 7.3 eV is HSE06's by our DFT code.", "The study in r²SCAN has these doubts. At a charge of 0 the electron settles on La, whose empty 4f levels r²SCAN puts too low, so that charge's energy and levels aren't settled. The hybrid ran only on its structures, so a level beside a charge of 0 isn't settled here either.", "As the Fermi level rises through the gap, the defect's charge seems to go from +1 to 0. (+1/0) isn't settled: at a charge of 0, the study in r²SCAN, with self-interaction taken out, traps its electron, and the hybrid binds it less than that study does, and by under 0.6 eV if at all, on a structure from that study. It isn't known whether the defect can turn negative.", "Counting from the valence-band top, the study from r²SCAN's energies, in the same gap, has (+1/0) at 5.33 eV. That study's energy at a charge of 0 isn't plain r²SCAN's, whose self-interaction tends to spread a carrier. The trapped electron's energy is taken from its orbital, as calculated in the same structure without that carrier. Not all of that study's levels are settled.", "At a charge of +1, it has 6 O at 2.38 to 2.56 Å and 1 F at 2.39 Å, where Ca had 1 F at 2.28 Å and 6 O at 2.33 to 2.56 Å.", "With self-interaction taken out, the study in r²SCAN traps an electron 1.94 eV from the conduction-band bottom, at a charge of 0. Methods can differ by half an eV or more on such a carrier, even on one structure.", "Where La has a partly filled d or f shell, its levels are less sure, since its structures and spins are r²SCAN's, and a hybrid too can misplace such a shell. At a charge of −1 the extra electrons spread widely from each of the search's usual starting structures that settled in PBEsol, whose conduction band lies too low. So four distorted starting structures were relaxed again at a k-point where that band lies 0.65 eV higher. The lowest structure that kept those electrons localised was relaxed in r²SCAN at the usual k-point, and kept them there too.", "These further numbers aren't settled. A state at a charge of 0 isn't counted, since a carrier is bound less than in r²SCAN with its self-interaction taken out. If it is counted, then by HSE06's own states, at +1 and 0, (+1/0) lies 0.08 eV below the conduction-band bottom.", "No starting structure put a second electron into the first one's distortion, so a state with two may lie lower than any here, which would deepen its level or add one.", "HSE06 often makes so wide a gap too narrow, by a few tenths of an eV or, in the widest, by over 2 eV, so levels may lie further from one edge or both than is given, and one just inside the true gap may be missed."]}, "run_times": {"this_property": ["Our DFT code, r²SCAN single point (16 atoms, 63 k-points): 8 s on 4 vCPUs (AMD EPYC).", "Our DFT code, HSE06 single point (16 atoms, 30 k-points): 19 s on 16 vCPUs (AMD EPYC).", "Our DFT code, r²SCAN single point with band energies (16 atoms, 135 k-points, bands at 4 k-points): 17 s on 4 vCPUs (AMD EPYC).", "Our DFT code, r²SCAN DFPT Γ-point phonons, permittivity and Born charges with their ground state (16 atoms, 63 k-points, further k-points of its own for the field's response): 32 s on 16 vCPUs (AMD EPYC).", "pydefect, finite-size charge corrections, 17 runs: 1 to 5 s each on 4 vCPUs, summing to 42 s.", "Its runs, timed or not, include those on the perfect crystal, and the semilocal search for the defect's structures."]}}